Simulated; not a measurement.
{"formula": "RbKZrO3", "space_group": "C2/c", "property": "band gap", "method": {"name": "HSE06, without phonons or spin–orbit coupling, but for the values that name the coupling", "program": "dft", "known_error": "In our tests on crystals other than halides to which it gave 4 to 6 eV, HSE06 missed 14 measured band gaps by 0.4 eV on average, nearly always too narrow, and 28 edges of absorption by as much, either way."}, "structure": {"cell": {"a": 6.386, "b": 12.487, "c": 5.88, "beta": 97.64}, "sites": [["Rb", "4e", 0, 0.2449, 0.25], ["K", "4e", 0, 0.9154, 0.25], ["Zr", "4e", 0, 0.5525, 0.25], ["O", "4e", 0, 0.7071, 0.25], ["O", "8f", 0.2029, 0.4752, 0.4972]], "relaxed_in": "r²SCAN", "starting_structure": "a calculated one from the Alexandria database"}, "values": {"band_gap_eV": 4.96, "gap_type": "direct", "valence_top_at": "Γ", "conduction_bottom_at": "Γ", "least_direct_gap_eV": 4.96, "band_gap_with_spin_orbit_eV": 4.96}, "ground_state": {"method": "r²SCAN", "program": "dft", "energy_above_hull_meV_per_atom": 8, "band_gap_eV": 4.07, "magnetic_order": "none"}, "notes_on_the_results": {"notes": ["Spin–orbit coupling doesn't change the gap in r²SCAN on this structure, and so is taken not to change HSE06's."]}, "run_times": {"this_property": ["HSE06 single point with band energies (12 atoms, 24 k-points, bands at 3 k-points): 10 s on 16 vCPUs (Intel Xeon).", "r²SCAN+SOC single point with band energies (12 atoms, 45 k-points, with a search for the band edges over many further k-points): 14 s on 16 vCPUs (Intel Xeon).", "Together these used 6.4 vCPU-minutes.", "Of these, the runs added for a study of the band edges with spin–orbit coupling (methods run: r²SCAN+SOC) used 3.7 vCPU-minutes.", "A calculation may also rest on runs that weren't added for it."]}}